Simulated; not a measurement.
{"property": "how strain changes a hop's barrier", "host": "zinc-blende ZnSe", "formula": "ZnSe", "defect": "an interstitial Na", "symbol": "Na_i", "method": "Plane-wave PAW DFT, in a supercell of 256 sites with one k-point away from Γ, Gaussian smearing of 0.01 eV and no symmetry, at 0 K and without vibrations, dispersion or spin–orbit coupling. The starts are the lowest form and the highest saddle of the lowest path for long-range travel that a search with elastic bands had found in r²SCAN, without strain and with an older build. r²SCAN relaxed the atoms to 0.005 eV/Å without strain, and to 0.01 at each strain of the series. The saddle, to twice those forces, came from a minimum-mode search that tested its curvature and order once but not its ends, and was mostly followed by relaxations across that mode and our own Newton steps along it. HSE06 and PBEsol each moved the atoms again, without strain. Each method has its own lattice and elastic constants, and its cutoff's middle is 450 eV in r²SCAN, 390 eV in HSE06 and 390 eV in PBEsol. Each relaxed cell was searched for lower electronic states. A strained one starts from the unstrained structure and magnetic order, so another form may come lower under strain. Dipoles come from the stress less the perfect supercell's, averaged over the defect's own symmetry. Charged formation energies have Kumagai and Oba's correction, with r²SCAN's static permittivity and its slope in the strain. Their dipoles take the band edge's own slope, in place of the program's estimated offset. A barrier is a plain difference of energies.", "known_error": "This kind missed its check against measurements. The main methods missed five measured migration volumes, all small, by 93% of their mean size on average. Only one was in a host with a gap, germanium, where r²SCAN has the right sign but over twice the size. No saddle's anisotropy was checked. A migration volume can depend on the supercell's size, mostly in oxides and Ge. In r²SCAN a larger supercell changed 13 of 77 migration volumes by over 10% and 0.5 Å³, with a median of 19% among those. Ten of them were among the 32 in oxides, and two among the five in Ge.", "definitions": "Strain and stress are positive in tension. The conventional cell's a lies along x and its b in the plane of x and y, and tensors are listed as xx, yy, zz, yz, xz and xy. The elastic dipole is minus the formation energy's slope in the strain, with the atoms' chemical potentials fixed. The relaxation volume is that energy's slope in the pressure, where 1 Å³ is 6.24 meV/GPa. It's the crystal's change of volume at a fixed number of sites. An atom's listed neighbours are only its nearest, and may leave out bonds that are over about a tenth longer. A charged defect's values depend on where its electrons go, and have the Fermi level tied to the valence band's top unless they name the conduction band. Where a strain splits either edge, dipoles and slopes take its mean. The barrier is the saddle's energy over the lowest form's, which needn't lie beside it, and leaves out the defect's formation. The migration dipole is the saddle's less the mean over the lowest form's orientations, and a positive migration volume means that pressure raises the barrier. Under biaxial strain the crystal is a film on the named plane with a free face, and under uniaxial stress a bar along the named direction with free sides, both by linear elasticity. Slopes are for the printed orientation under each equivalent plane or direction. The series takes at each sign the one that lowers the energy most, as if the defect could turn, and does so for the form and the saddle separately, so it gives the easiest copy of this hop, which needn't be enough for long-range travel. The barrier's slopes hold only while a strain splits the lowest form's orientations by less than kT.", "notes": ["This charge needn't be the stable one at a given Fermi level."], "host_crystal": {"space_group": "F-43m", "a_b_c_Å": {"r²SCAN": [5.667, 5.667, 5.667], "HSE06": [5.701, 5.701, 5.701], "PBEsol": [5.634, 5.634, 5.634]}, "volume_per_atom_Å3": {"r²SCAN": 22.74, "HSE06": 23.16, "PBEsol": 22.35}, "bulk_modulus_GPa": {"r²SCAN": 65, "HSE06": 62, "PBEsol": 65}, "elastic_constants_in_r²SCAN_GPa": {"C11": 90, "C12": 53, "C44": 41}, "band_gap_eV": {"r²SCAN": 1.88, "HSE06": 2.34, "PBEsol": 1.24}, "gap_under_pressure_meV_per_GPa": {"r²SCAN": 65.6, "HSE06": 72.1, "PBEsol": 60.9}}, "lowest_form": {"charge": 1, "net_spin_μB": 0, "structure_in_r²SCAN": {"point_group_within_0.04_Å": "-43m", "in_words": "One Na lies between the sites, with 4 Zn at 2.69 Å and 6 Se at 2.84 Å.", "nearest_atoms_Å": ["Na 0.00 0.00 0.00", "Zn -1.55 -1.55 1.55", "Zn 1.55 1.55 1.55", "Zn 1.55 -1.55 -1.55", "Zn -1.55 1.55 -1.55", "Se 0.00 0.00 2.84", "Se 0.00 0.00 -2.84", "Se 0.00 -2.84 0.00", "Se 2.84 0.00 0.00", "Se -2.84 0.00 0.00", "Se 0.00 2.84 0.00"]}, "Bader_charges_and_volumes_in_r²SCAN": "Na +0.81 e and 7.5 Å³; the perfect host's Se -0.84 e and 30.9 Å³; the perfect host's Zn +0.84 e and 14.6 Å³", "elastic_dipole_eV": {"r²SCAN": [7.1, 7.1, 7.1, 0.0, 0.0, 0.0], "HSE06": [6.6, 6.6, 6.6, 0.0, 0.0, 0.0], "PBEsol": [7.2, 7.2, 7.2, 0.0, 0.0, 0.0]}, "relaxation_volume_Å3": {"r²SCAN": 17.4, "HSE06": 17.1, "PBEsol": 17.6}, "relaxation_volume_with_the_Fermi_level_at_the_conduction_band_Å3": {"r²SCAN": 27.9, "HSE06": 28.6, "PBEsol": 27.4}}, "saddle": {"charge": 1, "net_spin_μB": 0, "structure_in_r²SCAN": {"point_group_within_0.04_Å": "3m", "in_words": "One Na lies between the sites, with 3 Se at 2.52 Å and 3 Zn at 2.66 Å.", "nearest_atoms_Å": ["Na 0.00 0.00 0.00", "Se 0.86 -0.86 2.21", "Se -2.21 -0.86 -0.86", "Se 0.86 2.21 -0.86", "Zn -0.76 -2.44 0.76", "Zn 2.44 0.76 0.76", "Zn -0.76 0.76 -2.44"]}, "Bader_charges_and_volumes_in_r²SCAN": "Na +0.80 e and 7.9 Å³", "elastic_dipole_eV": {"r²SCAN": [9.7, 9.7, 9.7, -2.3, 2.3, 2.3], "HSE06": [9.2, 9.2, 9.2, -2.3, 2.3, 2.3], "PBEsol": [9.5, 9.5, 9.5, -2.2, 2.2, 2.2]}, "relaxation_volume_Å3": {"r²SCAN": 23.8, "HSE06": 23.8, "PBEsol": 23.4}, "relaxation_volume_with_the_Fermi_level_at_the_conduction_band_Å3": {"r²SCAN": 34.3, "HSE06": 35.3, "PBEsol": 33.2}}, "hop": {"largest_moves_between_its_ends": "Na by (-1.4, 1.4, 1.4) Å", "barrier_eV": {"r²SCAN": 0.93, "HSE06": 0.89, "PBEsol": 0.9}, "migration_dipole_eV": {"r²SCAN": [2.6, 2.6, 2.6, -2.3, 2.3, 2.3], "HSE06": [2.6, 2.6, 2.6, -2.3, 2.3, 2.3], "PBEsol": [2.4, 2.4, 2.4, -2.2, 2.2, 2.2]}, "migration_volume_Å3": {"r²SCAN": 6.4, "HSE06": 6.7, "PBEsol": 5.9}, "slopes_of_the_barrier": {"meV_per_%_of_biaxial_strain": {"(0 0 1), (0 1 0), (1 0 0)": {"r²SCAN": -21, "HSE06": -22, "PBEsol": -19}}, "meV_per_%_of_strain_under_uniaxial_stress": {"[1 1 0], [0 1 -1], [1 0 1]": {"r²SCAN": -34, "HSE06": -33, "PBEsol": -32}, "[1 -1 0], [1 0 -1], [0 1 1]": {"r²SCAN": 12, "HSE06": 11, "PBEsol": 13}}}, "classical_rates_with_an_assumed_prefactor_of_1e13_per_s": {"at_400_°C": {"log10_of_hops_per_s": {"r²SCAN": 6.0, "HSE06": 6.3, "PBEsol": 6.3}, "factor_at_1_GPa_of_pressure": {"r²SCAN": 0.5, "HSE06": 0.49, "PBEsol": 0.53}, "range_of_the_methods_in_decades": 0.3}}}, "agreement_of_the_methods": "Each of the defect's volumes and slopes has 3 methods. Of the 8 that aren't close to zero, they agree on every sign, and their range is a median 6% of the largest size.", "series_in_r²SCAN": {"hydrostatic_pressure": {"volume_change_%": [-1.5, 0.0, 1.5], "pressure_GPa": [1.01, 0.0, -0.94], "lowest_form": {"mean_distance_from_Na_to_its_4_nearest_Zn_Å": [2.676, 2.69, 2.702]}, "saddle": {"mean_distance_from_Na_to_its_3_nearest_Se_Å": [2.511, 2.521, 2.531]}, "barrier_eV": [0.973, 0.934, 0.896]}, "biaxial_strain_on_(0 0 1)_unless_another_is_named": {"strain_%": [-2.0, -1.0, 0.0, 1.0, 2.0], "stress_GPa": [-1.73, -0.84, 0.0, 0.78, 1.52], "volume_change_per_unit_strain": 0.83, "lowest_form": {"mean_distance_from_Na_to_its_4_nearest_Zn_Å": [2.675, 2.682, 2.69, 2.696, 2.702]}, "saddle": {"mean_distance_from_Na_to_its_3_nearest_Se_Å": [2.511, 2.516, 2.521, 2.527, 2.533]}, "barrier_eV": [0.97, 0.954, 0.934, 0.911, 0.884]}, "uniaxial_stress_along_[1 1 0]_unless_another_is_named": {"strain_%": [-1.0, 0.0, 1.0], "stress_GPa": [-0.83, 0.0, 0.8], "volume_change_per_unit_strain": 0.42, "lowest_form": {"mean_distance_from_Na_to_its_4_nearest_Zn_Å": [2.686, 2.69, 2.693]}, "saddle": {"direction": ["[1 -1 0]", null, "[1 1 0]"], "mean_distance_from_Na_to_its_3_nearest_Se_Å": [2.521, 2.521, 2.526]}, "barrier_eV": [0.921, 0.934, 0.9]}}, "run_times": ["r²SCAN relaxation and search for lower states of the perfect supercell, in the DFT code (256 atoms): 343 s on 32 vCPUs (Intel Xeon).", "r²SCAN relaxation and search for lower states, in the DFT code (257 atoms): 551 s on 32 vCPUs (AMD EPYC 9755).", "r²SCAN relaxations and searches for lower states under strain of the perfect supercell, in the DFT code, 4 runs (256 atoms): 743 to 1,732 s each on 32 vCPUs (AMD EPYC 9755, Intel Xeon 6975P-C).", "r²SCAN relaxations and searches for lower states under strain, in the DFT code (257 atoms): 4,044 s on 32 vCPUs (AMD EPYC 9755).", "r²SCAN saddle search and search for lower states, in the DFT code (257 atoms): 2,581 s on 32 vCPUs (Intel Xeon Platinum 8488C).", "r²SCAN saddle searches and searches for lower states under strain, in the DFT code (257 atoms): 3,193 s on 32 vCPUs (Intel Xeon 6975P-C).", "HSE06 relaxation and search for lower states of the perfect supercell, in the DFT code (256 atoms): 89 s on one H100.", "HSE06 relaxation and search for lower states, in the DFT code (257 atoms): 95 s on one H100.", "HSE06 saddle search and search for lower states, in the DFT code (257 atoms): 95 s on one H100.", "PBEsol relaxation and search for lower states of the perfect supercell, in the DFT code (256 atoms): 365 s on 32 vCPUs (AMD EPYC 9755).", "PBEsol relaxation and search for lower states, in the DFT code (257 atoms): 400 s on 32 vCPUs (AMD EPYC 9755).", "PBEsol saddle search and search for lower states, in the DFT code (257 atoms): 333 s on 32 vCPUs (Intel Xeon 6975P-C)."]}